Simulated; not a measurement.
{"formula": "Al8SbAs7", "space_group": "F-43m", "property": "point defect", "of": {"defect": "Sb on Al's site", "site": ["Al", "16e", 0.6246, 0.6246, 0.6246]}, "method": {"name": "DD-RSH-CAM supercell at one k-point, with the atoms relaxed from where r²SCAN left them after a search in PBEsol, and corrected for its size, with r²SCAN's changes of energy in a larger supercell of 128 atoms", "program": "Our DFT code for the hybrid's energies, with VASP 6.6.1 for the search and the defect's orbitals, our DFT code for the band gap and the permittivities, and pydefect 0.10.1 for the correction", "known_error": "This sort of defect wasn't checked systematically, but donors' levels deeper than 0.1 eV were 0.4 eV from measured ones on average, and anion vacancies' 0.2 eV; those tests had no larger supercell and no relaxation in the hybrid. Those checks against measurement, and any on this hybrid's levels in the notes, took its energies from VASP, and weren't repeated with our DFT code's, which are used here."}, "notes": ["Only the nearest neighbours are listed, so longer bonds may be left out. An element's sites are numbered in the order in which the structure lists them.", "The remaining notes are on the crystal's structure and ground state.", "The gap in r²SCAN is typically 20 to 30% too narrow, by our tests.", "With spin–orbit coupling a gap in r²SCAN is usually too narrow, so it needn't be nearer the real one than the gap without."], "caution": "Some of these results are doubtful; see the notes after them.", "values": {"host_band_gap_eV": 1.81, "stable_charges": [2, 1, 0], "further_charges_may_be_stable": true, "transition_levels": [{"charges": "+2/+1", "above_valence_band_eV": 0.71, "below_conduction_band_eV": 1.1}, {"charges": "+1/0", "above_valence_band_eV": 1.14, "below_conduction_band_eV": 0.67}], "capture_of_a_carrier": {"charge_before": 2, "captures": "electron", "zero_phonon_line_eV": 1.1, "relaxation_energy_eV": 0.21, "mean_phonon_energy_meV": 31, "huang_rhys_factor": null, "classical_barrier_to_nonradiative_capture_eV": null, "emission_peak_if_radiative_eV": 0.88, "emission_width_at_300_K_eV": 0.26}}, "structure": {"cell": {"a": 11.485}, "sites": [["Al", "16e", 0.13, 0.13, 0.13], ["Al", "16e", 0.6246, 0.6246, 0.6246], ["Sb", "4a", 0, 0, 0], ["As", "4b", 0.5, 0.5, 0.5], ["As", "24g", 0.5004, 0.25, 0.25]], "relaxed_in": "r²SCAN", "starting_structure": "an ordered model of a disordered alloy, made by putting other elements into a structure from the Materials Project or the Crystallography Open Database and relaxing it with the learned potential PET-OMat"}, "ground_state": {"method": "r²SCAN", "program": "our DFT code", "energy_above_hull_meV_per_atom": 20, "magnetic_order": "none"}, "notes_on_the_results": {"notes": ["Charges from +2 to 0 were calculated, in a supercell of 64 atoms whose images lie 11.5 Å apart. There, at one mean-value k-point, away from Γ, VASP relaxed 27 defect structures with PBEsol, and then, with r²SCAN, the best at each charge that the defect held. A relaxation stops, often at its first step in the second functional, once it is predicted to gain under 4 meV more in the first or 8 meV in the second, and that gain is counted. One that runs out of steps may have up to 50 meV left. The size correction (after Kumagai and Oba) uses a static permittivity of 10.5. Each of two sites of Al had its own search through the charges. The numbers here are for the site Al2, on which the defect costs least in r²SCAN, to within 0.05 eV, at a charge of 0.", "VASP then relaxed the perfect cell and three of the defect's structures in DD-RSH-CAM, on the same lattice. The perfect cell's atoms moved by up to 0.01 Å, which gained 0.00 eV, and the defect's structures were given the same moves beforehand. The valence-band top is the perfect cell's highest level, moved by r²SCAN's step from its k-point to the true top. The gap of 1.81 eV is DD-RSH-CAM's by our DFT code on r²SCAN's structure, plus the 0.03 eV by which relaxing widened it at the cell's k-point. These values leave out spin–orbit coupling, which narrows the ground state's gap by 0.12 eV. DD-RSH-CAM's share of exact exchange falls from 100% at short range to 12% at long range, which is the inverse of the crystal's electronic permittivity, and is half way between at 0.4 Å. Our DFT code then relaxed each of VASP's DD-RSH-CAM supercells further, with its own PAW files, starting from VASP's spins, and sought no other spin. The hybrid's structures, energies and forces, the potentials for its size corrections and the perfect cell's moves, gain and levels are all our DFT code's. VASP's runs give only the shapes and heights of the defect's orbitals, which decide whether a state counts, and the atoms' shares of the spin.", "With r²SCAN, VASP also relaxed the states that are stable or nearly so in a larger supercell, of 128 atoms whose images lie 16.2 Å apart, and corrected them likewise. That changed their energies by +0.02 eV at +2, 0.00 eV at +1 and +0.05 eV at 0. DD-RSH-CAM wasn't run in that cell, and its energies at those charges are given the same changes.", "As the Fermi level rises through the gap, the defect's charge seems to go from +2 to +1, then 0. (+2/+1) lies 0.71 eV above the valence-band top and 1.10 eV below the conduction-band bottom. (+1/0) lies 1.14 eV above the valence-band top and 0.67 eV below the conduction-band bottom. No negative state was found to be stable in the gap.", "Counting from the valence-band top, the study from r²SCAN's energies, in HSE06's gap of 1.7 eV, has (+2/+1) at 0.51 eV; (+1/0) at 1.02 eV. That puts (+2/+1) 1.15 eV and (+1/0) 0.63 eV below HSE06's conduction-band bottom.", "At a charge of +2, it has 4 As at 2.63 Å, where Al had 4 As at 2.48 Å. At a charge of +1, with one unpaired electron and 83% of the atoms' spin on four As and one Sb, it has 4 As at 2.68 to 2.71 Å, where Al had 4 As at 2.48 Å. At a charge of 0, it has 4 As at 2.73 to 2.76 Å, where Al had 4 As at 2.48 Å, and lies 0.3 Å off the site.", "At a charge of +2 the defect can capture an electron from the conduction-band bottom, which frees 1.10 eV. The atoms then move, and give 0.21 eV to phonons, so the emission peaks at 0.88 eV. Of that relaxation, 0.04 eV is the correction for the cell's size, mostly for the ions' polarisation beyond it. The motion and its forces are only those within the cell. By the forces that set off that motion, the phonons' mean energy is 31 meV. That makes the band 0.19 eV wide at half its height in the cold, and 0.26 eV at 300 K. The classical barrier to capture and the Huang–Rhys factor are too sensitive to the small forces that were left on the initial structure to be given. Any error in DD-RSH-CAM's gap passes into these energies. Stiff modes rule the phonons' mean energy, so a Huang–Rhys factor made from it would be a lower bound. This hybrid's light wasn't checked against measurement.", "No run was made at a negative charge, since the search stops where PBEsol shows no level of the defect's own for more electrons, so such a state isn't ruled out.", "The levels on the other site are only for information, and are from r²SCAN's energies in the first supercell, counted from HSE06's valence-band top. On Al1 it costs 0.12 eV less in mid-gap, and has (+2/+1) at 0.78 eV; (+1/0) at 1.14 eV.", "The study in r²SCAN has these doubts, which the hybrid hasn't tested. A separate search, for the crystal's doping limits, found this defect lower in the first supercell, with a formation energy at the valence-band top of 0.30 eV at a charge of +2, though perhaps on another site. So a stable charge or a level may be missing or wrong here."]}, "run_times": {"this_property": ["Our DFT code, r²SCAN DFPT permittivity and Born charges with their ground state (16 atoms, 4×4×4 k-mesh, 4×4×4 k-mesh for the density and further k-points of its own for the field's response): 18 s on 16 vCPUs (AMD EPYC).", "Our DFT code, RPA@r²SCAN dielectric matrix at one q-point with its ground state (16 atoms, 1 k-point, 1,580 empty bands, 150 eV screening cutoff): 25 s on 16 vCPUs (AMD EPYC).", "Our DFT code, DD-RSH-CAM single point (16 atoms, 4×4×4 k-mesh): 67 s on 16 vCPUs (AMD EPYC).", "Our DFT code, r²SCAN single point (16 atoms, 3×3×3 k-mesh): 7 s on 4 vCPUs (AMD EPYC).", "Our DFT code, HSE06 single point (16 atoms, 4×4×4 k-mesh): 30 s on 16 vCPUs (AMD EPYC).", "Our DFT code, r²SCAN single point with band energies (16 atoms, 4×4×4 k-mesh, bands at 4 k-points): 11 s on 4 vCPUs (AMD EPYC).", "Our DFT code, r²SCAN DFPT Γ-point phonons, permittivity and Born charges with their ground state (16 atoms, 4×4×4 k-mesh, 4×4×4 k-mesh for the density and further k-points of its own for the field's response): 36 s on 16 vCPUs (AMD EPYC).", "pydefect, finite-size charge corrections, 31 runs: 2 to 3 s each on 4 vCPUs, summing to 72 s.", "Our DFT code, DD-RSH-CAM single point of a supercell, 2 runs (64 atoms, 1 k-point): 2.7 min and 3.7 min (spin-polarised) on 4 vCPUs (Intel Xeon).", "Our DFT code, DD-RSH-CAM further relaxation of a supercell's atoms, 4 runs (64 atoms, 1 k-point, 3 steps): from 3.5 min to 34 min (spin-polarised) on 4 vCPUs (Intel Xeon), summing to 65 min.", "Its runs, timed or not, include those on the perfect crystal, and the semilocal search for the defect's structures."]}}